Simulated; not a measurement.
{"formula": "Ba4PdCu", "space_group": "P2/m", "property": "magnetic ground state among collinear orders", "method": {"name": "r²SCAN+rVV10", "program": "dft", "known_error": "On metals with no moment on V to Ni or in an f shell in our tests, it told rightly whether a magnet has a net moment or is an antiferromagnet in 4 of 7, gave moments to 7 of 18 that have no magnetic order, and made weak magnets' moments several times too large. Its competing phases and elements may have used any of our builds. Put on one zero, their energies agreed within 0.13 meV per atom in nine of ten, but about one magnetic run in fifty ended in another state."}, "notes": ["The polarisation is averaged over about 0.1 eV."], "caution": "Some of these results are doubtful; see the notes after them.", "structure": {"cell": {"a": 7.763, "b": 4.611, "c": 8.042, "beta": 110.43}, "sites": [["Ba", "2m", 0.2362, 0, 0.7536], ["Ba", "2n", 0.239, 0.5, 0.241], ["Pd", "1a", 0, 0, 0], ["Cu", "1f", 0, 0.5, 0.5]], "relaxed_in": "r²SCAN+rVV10", "starting_structure": "a calculated one from the Alexandria database"}, "values": {"magnetic_order": "ferromagnetic", "kind_of_order_is_decided_in_this_method": false, "net_moment_μB_per_formula_unit": 0.53, "magnetisation_T": 0.023, "spin_polarisation_at_fermi_level_percent": 24, "list_of_orders": [{"order": "parallel spins", "energy_meV_per_magnetic_atom": 0}, {"order": "no moments", "energy_meV_per_magnetic_atom": 14.4}]}, "ground_state": {"method": "r²SCAN+rVV10", "program": "dft", "energy_above_hull_meV_per_atom": 57}, "notes_on_the_results": {"notes": ["By their coarse meshes of k-points, the list's energies can be several meV off.", "The magnetic order is undecided, since no order with opposed spins was tried. The values are for parallel spins. The moment lies between the atoms. DFT often gives a metal weak moments that the real one lacks, so this one's may not be real.", "This is the lowest state found from two collinear starts. The list's distances and energies, per Pd or Cu atom, are from rougher runs with fewer k-points, on the structure relaxed from parallel spins. With the two compared states relaxed and with the full k-points, the best other state lies 13.9 meV per Pd or Cu atom higher. Most of the moment lies outside the spheres of the atoms that count as magnetic, so these energies aren't couplings between those atoms' spins."]}}